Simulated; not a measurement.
{"formula": "TmAlGe", "space_group": "Cmcm", "property": "Seebeck coefficient against doping and temperature", "of": {"carriers": "holes"}, "method": {"name": "Boltzmann equation at a constant relaxation time, on r²SCAN's bands with spin–orbit coupling", "program": "VASP 6.6.1 and BoltzTraP2 26.3.1", "known_error": "In our tests on six undoped semimetals at 300 K, it had the wrong sign in four, and missed the measured coefficients by 9 to 177 μV/K. In later tests with our DFT code on ScAs and WSi₂, whose bands overlap by over 1 eV, it had the right signs, and missed their small coefficients by up to 7 μV/K. Our only test on a doped crystal whose bands overlap by over 0.1 eV in r²SCAN was Cu₃SbSe₄, which is really a semiconductor, and there it missed measured coefficients by up to 340 μV/K."}, "notes": ["The bands are VASP's, with its own PAW files, since our DFT code can't give spin–orbit coupling with the PAW files that we made to hold 4f in the core. So their gap without the coupling can differ from the ground state's.", "Each mass is that of one parabolic band with as many holes and the same conductivity or Seebeck coefficient. Those are of the holes alone, and count the undoped crystal's own among them.", "The values without an axis are for grains of all orientations side by side.", "While one sign of carrier conducts, the coefficient depends on how the relaxation time changes with energy, and not on its length. The second set of values has scattering in proportion to the density of states, which in doped crystals missed measurements by more, nearly always falling short, and sometimes had the wrong sign. Among undoped semimetals it had the measured sign in CoSi, NbP, NbAs, TaAs and ScAs, but on r²SCAN's bands not in Fe₂VAl.", "Doping only moves the Fermi level in the static crystal's bands, which is crude at 10²¹ per cm³. Phonon drag and polarons are left out, and whether the crystal can be so doped or so heated isn't calculated.", "The remaining notes are on the crystal's structure and ground state.", "Tm is calculated as trivalent, with its 4f electrons held in the core, so their moment and levels are left out. Its PAW file is pslibrary's, regenerated with an added f projector that was set by agreement with VASP."], "caution": "Some of these results are doubtful; see the notes after them.", "values": {"seebeck_coefficient_microvolt_per_K": null}, "structure": {"cell": {"a": 4.004, "b": 10.286, "c": 5.67}, "sites": [["Tm", "4c", 0, 0.3108, 0.25], ["Al", "4a", 0, 0, 0], ["Ge", "4c", 0, 0.6081, 0.25]], "relaxed_in": "r²SCAN", "starting_structure": "a calculated one from the Materials Project"}, "ground_state": {"method": "r²SCAN", "program": "our DFT code", "energy_above_hull_meV_per_atom": 0, "magnetic_order_without_4f_moments": "none"}, "notes_on_the_results": {"notes": ["The interpolation misses further points by about 17 meV, which is more than our check allows. So the figures are only a guide, and aren't counted as this crystal's values.", "The undoped crystal's own electrons and holes change the coefficient by 10 μV/K or more up to 10²¹ per cm³ at 300 K, up to 10²¹ at 600 K and up to 10²¹ at 900 K, and the second set's often at heavier doping and lower temperature too. Those values hang on the overlap, and on giving electrons and holes the same relaxation time. r²SCAN can close a real gap.", "The bands have an overlap of 1.91 eV, against an overlap of 1.85 eV without spin–orbit coupling. A narrow gap or an overlap can change much with the method, and these results with it. The 4f electrons of Tm are held in the core. That leaves out their moments, which would scatter the carriers, and their levels, which may lie in the gap and trap them.", "Within 0.3 eV of their top, the valence bands have maxima at a point near k = (0, 0.79, 0.17) (4 valleys). Here k is in the reciprocal axes of the conventional cell. Valleys with a barrier of under 15 meV between them count as one.", "BoltzTraP2 interpolated the bands from 858 k-points that symmetry leaves distinct, and misses further points in and around the overlap by about 17 meV.", "If the real crystal has a gap, even HSE06 may leave it too narrow or closed, since the structure was relaxed without one, which can move the bonds that set it.", "The undoped values hang on the overlap, and the coefficient above all on the assumption that electrons and holes have the same relaxation time. At 300 K the two sets disagree even in its sign, so the bands alone don't settle it.", "The highest power factor is sought among the dopings of 10¹⁷ to 10²¹ per cm³ that give the coefficient the carriers' own sign, and leave the Fermi level within 0.5 eV of the overlap. At 300, 600 and 900 K its coefficient is under 100 μV/K in size, so the carriers' own conduction of heat would leave a poor thermoelectric."]}, "run_times": {"this_property": ["VASP, r²SCAN single point, 2 runs (6 atoms): 31 s (48 k-points, light settings) and 2.4 min (384 k-points) on 4 vCPUs (AMD EPYC).", "VASP, r²SCAN single point with band energies (6 atoms, 384 k-points, bands at 190 k-points): 2.5 min on 16 vCPUs (Intel Xeon).", "VASP, r²SCAN+SOC single point with band energies, 4 runs (6 atoms, 400 k-points): from 13 min (bands at 70 k-points) to 28 min (bands at 287 k-points) on 16 vCPUs (Intel Xeon), summing to 96 min.", "BoltzTraP2, band interpolation and Boltzmann transport (6 atoms, 9 bands, 858 irreducible k-points): 54 s on 4 vCPUs (AMD EPYC).", "BoltzTraP2, band interpolation and search for valleys (6 atoms, 9 bands, 858 irreducible k-points): 43 s on 4 vCPUs (AMD EPYC).", "Together these used 27 vCPU-hours."]}}